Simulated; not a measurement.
{"material": "amorphous Ta₇₄Si₁₈Ge₈ oxide", "family": "optical oxide films and glasses", "design": {"base": "Ta", "second": "Ge", "second_percent": 8, "third": "Si", "third_percent": 18, "fourth": null, "fourth_percent": 0}, "nominal_atomic_percent": {"Ge": 2.37, "O": 70.33, "Si": 5.34, "Ta": 21.96}, "method": "One cell of this glass, which learned potentials quenched from the melt and DFT then relaxed. One cell's values scatter about the glass's. Springs kept the hot anions from pairing. So fast a quench leaves more disorder than a real glass has, and the composition may really crystallise or unmix. VASP then calculated the cells in r²SCAN+rVV10 at one k-point, without spin. A learned potential proposes how the ions follow a strain or a field, and directions in which it slides are pinned. That can leave one cell's modulus a fifth too high. The moduli are Voigt's averages, an upper bound. Neighbours are counted within 1.32 times the cation's usual distance to its three nearest anions, and their means are over the cations. The mean bond length averages each kind of bond's median. The formation energy is from the elements' crystals and molecules, with no correction. The electrons' responses are plain r²SCAN's. The spectrum is of independent electrons on a finer mesh, with the empty bands raised by HSE06's shift. Tauc's line is fitted where α is 30,000 to 200,000 per cm, and no gap is given where it ends well below the cells' lowest transitions. The index is at 633 nm, from ε∞ in a finite field, with that spectrum's dispersion.", "check_against_measurements": {"summary": "Against measurements on dense films and bulk glasses of oxides and oxynitrides, this method's mean error, and its root-mean-square error in a change, were: density 1% low and 5% (45 cases); Young's modulus 18% low and 21% (29 cases); index 1% high and 3% (34 cases); dielectric constant κ 3% low and 37% (76 cases); Tauc gap 13% low and 23% (31 cases, and 1 with no value). Over amorphous materials of all sorts, they were 1% high and 2% for 50 bond lengths, and 1% high and 13% for 53 coordination numbers. No formation energy or thermal conductivity was compared.", "properties": {"density": {"bar": "met", "least_change_taken_as_resolved": "12%"}, "Young's modulus": {"bar": "missed, with an error in a change of 21% (23% among films), against a bar of 11% and 64% for predicting no change", "least_change_taken_as_resolved": "26%"}, "refractive index": {"bar": "missed, with an error in a change of 4.1% among films, against a bar of 3.5% and 19% for predicting no change", "least_change_taken_as_resolved": "7%"}, "dielectric constant κ": {"bar": "missed, with an error in a change of 37% (45% among films), against a bar of 15% and 90% for predicting no change", "least_change_taken_as_resolved": "57%"}, "Tauc gap": {"bar": "missed, with an error in a change of 23%, against a bar of 9% and 39% for predicting no change", "least_change_taken_as_resolved": "26%"}, "mean bond length": {"bar": "missed, with an error in a change of 2.7% among films, against a bar of 2% and 22% for predicting no change", "least_change_taken_as_resolved": "4%"}, "mean coordination number": {"bar": "missed, with an error in a change of 13% (15% among films), against a bar of 10% and 69% for predicting no change", "least_change_taken_as_resolved": "17%"}}}, "atoms_in_the_cell": {"Ge": 3, "O": 71, "Si": 5, "Ta": 22}, "density_g_per_cm3": 6.193, "youngs_modulus_gpa": 64.777, "mean_coordination": 4.933, "mean_bond_length_angstrom": 1.877, "formation_energy_ev_per_atom": -2.865, "static_dielectric_constant": 12.991, "refractive_index": 1.943, "tauc_gap_ev": 4.916, "bulk_modulus_gpa": 37.621, "shear_modulus_gpa": 26.701, "electronic_dielectric_constant": 3.638, "hse06_gap_between_levels_at_gamma_ev": 4.957, "failures": [], "structure_from_the_learned_potential": {"cubic_cell_side_angstrom": 11.459, "positions_angstrom": {"Ge": [[2.817, 6.622, 5.598], [9.261, 7.091, 5.557], [0.806, 1.878, 9.996]], "O": [[3.814, 4.559, 2.905], [3.464, 6.218, 0.459], [6.019, 6.864, 11.235], [10.697, 6.54, 2.903], [9.868, 0.577, 6.586], [6.456, 8.881, 8.766], [6.316, 0.472, 10.788], [6.578, 9.087, 4.52], [2.661, 8.722, 10.573], [0.789, 8.699, 3.906], [5.934, 7.615, 2.419], [11.392, 9.739, 10.114], [7.432, 1.812, 6.452], [0.418, 0.072, 3.188], [6.752, 5.947, 8.583], [2.977, 10.167, 3.916], [2.162, 8.066, 6.336], [10.943, 3.095, 7.029], [4.671, 0.768, 1.27], [10.617, 7.326, 10.825], [6.967, 9.885, 1.791], [4.282, 6.959, 8.981], [7.165, 3.048, 10.967], [2.574, 1.489, 2.957], [10.333, 2.22, 2.948], [8.437, 7.158, 1.46], [4.883, 1.411, 6.216], [2.18, 2.919, 9.751], [11.059, 3.109, 10.265], [10.929, 7.254, 5.325], [0.127, 0.994, 8.642], [1.255, 3.757, 2.51], [7.264, 1.203, 1.855], [5.237, 11.433, 3.64], [3.589, 5.516, 6.637], [8.403, 8.323, 6.394], [4.264, 4.417, 9.178], [5.816, 3.87, 6.907], [2.207, 1.317, 7.244], [8.857, 4.101, 8.807], [4.046, 7.299, 4.502], [9.426, 1.807, 0.432], [1.423, 5.934, 4.842], [1.336, 0.519, 10.994], [8.728, 1.61, 9.132], [9.616, 8.875, 3.157], [0.794, 2.187, 5.114], [9.463, 4.744, 11.349], [2.713, 10.451, 1.233], [6.062, 5.391, 3.912], [8.303, 6.849, 4.066], [1.057, 5.215, 0.301], [8.237, 9.061, 11.065], [4.448, 1.897, 8.854], [6.089, 6.933, 6.349], [0.756, 10.907, 6.022], [6.536, 11.326, 8.091], [8.477, 0.073, 3.821], [4.355, 2.912, 11.298], [9.03, 7.524, 8.762], [5.935, 3.466, 1.941], [4.045, 10.833, 9.152], [0.49, 9.19, 1.145], [3.473, 10.44, 6.569], [5.72, 2.952, 4.447], [9.09, 5.575, 6.44], [1.667, 6.698, 2.616], [9.903, 10.892, 1.554], [9.032, 10.333, 8.656], [5.3, 9.186, 11.146], [11.332, 5.516, 8.801]], "Si": [[6.04, 2.531, 5.991], [0.479, 7.004, 3.945], [3.791, 3.006, 9.808], [5.346, 4.068, 3.307], [9.276, 7.316, 2.804]], "Ta": [[0.766, 2.118, 3.314], [2.363, 5.259, 1.79], [11.186, 9.889, 2.664], [5.096, 5.367, 7.816], [9.112, 1.004, 2.147], [5.914, 2.062, 0.64], [8.31, 0.542, 7.743], [5.763, 10.546, 9.732], [4.218, 7.479, 10.714], [9.628, 8.968, 9.844], [2.124, 9.758, 5.498], [10.139, 4.604, 7.67], [8.966, 3.018, 10.545], [1.495, 10.043, 11.209], [0.192, 1.2, 6.778], [11.028, 5.559, 10.721], [6.874, 10.601, 3.471], [7.316, 7.591, 7.832], [3.574, 11.458, 2.562], [3.856, 0.626, 7.549], [6.898, 8.137, 0.832], [5.901, 7.227, 4.314]]}}, "structure_relaxed_by_dft": {"cubic_cell_side_angstrom": 11.365, "positions_angstrom": {"Ge": [[2.793, 6.502, 5.585], [9.168, 7.128, 5.474], [0.778, 1.942, 9.983]], "O": [[3.867, 4.509, 2.794], [3.404, 6.104, 0.347], [5.95, 6.734, 11.06], [10.613, 6.436, 2.859], [9.802, 0.578, 6.532], [6.406, 8.803, 8.68], [6.395, 0.44, 10.769], [6.511, 9.037, 4.402], [2.621, 8.613, 10.434], [0.758, 8.604, 3.895], [5.819, 7.491, 2.353], [11.318, 9.703, 10.001], [7.353, 1.7, 6.271], [0.432, 0.093, 3.175], [6.765, 5.907, 8.524], [2.93, 10.082, 3.925], [2.097, 7.918, 6.352], [10.854, 3.14, 6.911], [4.658, 0.749, 1.257], [10.489, 7.291, 10.754], [6.85, 9.746, 1.756], [4.244, 6.915, 8.776], [6.934, 3.078, 10.69], [2.591, 1.497, 2.929], [10.263, 2.249, 2.94], [8.349, 7.016, 1.392], [4.76, 1.439, 6.194], [2.144, 3.009, 9.755], [10.908, 3.14, 10.321], [10.858, 7.077, 5.305], [0.044, 1.099, 8.632], [1.277, 3.742, 2.488], [7.144, 1.051, 2.017], [5.184, 0.004, 3.687], [3.605, 5.361, 6.554], [8.343, 8.404, 6.291], [4.316, 4.386, 9.171], [5.857, 3.803, 6.85], [2.182, 1.225, 7.329], [8.835, 4.134, 8.675], [3.983, 7.261, 4.49], [9.096, 1.873, 0.453], [1.428, 5.798, 4.777], [1.313, 0.574, 10.966], [8.612, 1.645, 9.0], [9.525, 8.785, 3.036], [0.886, 2.168, 5.12], [9.244, 4.768, 11.244], [2.746, 10.327, 1.208], [6.063, 5.345, 3.911], [8.213, 6.819, 3.996], [0.977, 5.194, 0.339], [8.134, 8.974, 10.954], [4.382, 1.858, 8.901], [6.053, 6.884, 6.291], [0.758, 10.797, 6.041], [6.365, 11.281, 8.015], [8.555, 11.337, 3.788], [4.294, 2.893, 11.339], [9.05, 7.493, 8.617], [6.093, 3.459, 1.911], [4.014, 10.71, 9.225], [0.517, 9.103, 1.121], [3.456, 10.287, 6.601], [5.648, 2.899, 4.369], [8.862, 5.678, 6.435], [1.7, 6.671, 2.59], [9.903, 10.859, 1.443], [8.897, 10.272, 8.591], [5.237, 9.054, 11.065], [11.286, 5.491, 8.733]], "Si": [[5.969, 2.477, 5.901], [0.498, 6.9, 3.892], [3.765, 3.012, 9.828], [5.384, 4.042, 3.238], [9.197, 7.215, 2.72]], "Ta": [[0.793, 2.111, 3.316], [2.368, 5.209, 1.753], [11.106, 9.81, 2.63], [5.12, 5.296, 7.756], [9.069, 0.998, 2.153], [5.92, 2.024, 0.644], [8.212, 0.524, 7.641], [5.77, 10.434, 9.703], [4.162, 7.374, 10.534], [9.573, 8.898, 9.776], [2.098, 9.625, 5.513], [10.086, 4.684, 7.524], [8.766, 3.072, 10.407], [1.527, 9.986, 11.1], [0.21, 1.22, 6.761], [10.881, 5.497, 10.636], [6.845, 10.592, 3.375], [7.303, 7.542, 7.724], [3.572, 11.347, 2.572], [3.872, 0.566, 7.576], [6.808, 8.004, 0.784], [5.843, 7.195, 4.261]]}}, "run_times": ["melt and quench on the learned potential PET-MAD-S 1.6, 6 runs (98 to 101 atoms): 3,898 to 4,837 s each on 4 vCPUs (Intel Xeon).", "r²SCAN+rVV10 relaxation in VASP, 6 runs (98 to 101 atoms): 485 to 3,050 s each on 16 vCPUs (AMD EPYC, Intel Xeon).", "r²SCAN response to a field in VASP, 4 runs (98 to 101 atoms): 1,373 to 2,951 s each on 16 vCPUs (AMD EPYC, Intel Xeon).", "r²SCAN+rVV10 force constants in VASP, 4 runs (98 to 101 atoms): 899 to 1,540 s each on 16 vCPUs (AMD EPYC, Intel Xeon).", "r²SCAN+rVV10 elastic constants in VASP, 6 runs (98 to 101 atoms): 1,493 to 2,373 s each on 16 vCPUs (AMD EPYC, Intel Xeon).", "HSE06 levels in VASP, 4 runs (98 to 101 atoms): 208 to 309 s each on 16 vCPUs (AMD EPYC, Intel Xeon).", "r²SCAN optical spectrum in VASP, 4 runs (98 to 101 atoms): 509 to 730 s each on 16 vCPUs (AMD EPYC, Intel Xeon)."]}